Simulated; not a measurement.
{"material": "amorphous Zn₅₃Sn₃₉Ga₈ oxide", "family": "amorphous oxide semiconductors", "design": {"base": "Zn", "second": "Ga", "second_percent": 8, "third": "Sn", "third_percent": 39, "fourth": null, "fourth_percent": 0}, "nominal_atomic_percent": {"Ga": 3.29, "O": 58.85, "Sn": 16.05, "Zn": 21.81}, "method": "One cell of this glass, which learned potentials quenched from the melt and DFT then relaxed. One cell's values scatter about the glass's. Springs kept the hot anions from pairing. So fast a quench leaves more disorder than a real glass has, and the composition may really crystallise or unmix. VASP then calculated the cells in r²SCAN+rVV10 at one k-point, without spin. A cell counts as relaxed if no force is over 0.15 eV/Å. A learned potential proposes how the ions follow a strain or a field, and directions in which it slides are pinned. That can leave one cell's modulus a fifth too high. The moduli are Voigt's averages, an upper bound. Neighbours are counted within 1.32 times the cation's usual distance to its three nearest anions, and their means are over the cations. The mean bond length averages each kind of bond's median. The formation energy is from the elements' crystals and molecules, whose runs had their own cutoff and k-meshes, with no correction. The electrons' responses are plain r²SCAN's. ε∞ is from our DFT code, by perturbation theory on a 3×3×3 mesh, with the cells as VASP had relaxed them. The ions' part of κ is VASP's, with Born charges from a finite field at one k-point. The spectrum is VASP's, of independent electrons on a 3×3×3 mesh, with the empty bands raised by HSE06's shift. Tauc's line is fitted where α is 30,000 to 200,000 per cm, and no gap is given where it ends well below the cells' lowest transitions. The index is at 633 nm, from our DFT code's ε∞, with that spectrum's dispersion.", "check_against_measurements": {"summary": "Against measurements on dense films and bulk glasses of oxides and oxynitrides, this method's mean error, and its root-mean-square error in a change, were: density 1% low and 5% (45 cases); Young's modulus 18% low and 21% (29 cases); index 1% high and 3% (34 cases); dielectric constant κ 3% low and 37% (76 cases); Tauc gap 13% low and 23% (31 cases, and 1 with no value). Over amorphous materials of all sorts, they were 1% high and 2% for 50 bond lengths, and 1% high and 13% for 53 coordination numbers. No formation energy or thermal conductivity was compared. Those cases had ε∞ from VASP's finite field at one k-point, so the index and κ with our DFT code's ε∞ haven't been compared with measurements.", "properties": {"density": {"bar": "met", "least_change_taken_as_resolved": "12%"}, "Young's modulus": {"bar": "missed, with an error in a change of 21% (23% among films), against a bar of 11% and 64% for predicting no change", "least_change_taken_as_resolved": "26%"}, "refractive index": {"bar": "missed, with an error in a change of 4.1% among films, against a bar of 3.5% and 19% for predicting no change", "least_change_taken_as_resolved": "7%"}, "dielectric constant κ": {"bar": "missed, with an error in a change of 37% (45% among films), against a bar of 15% and 90% for predicting no change", "least_change_taken_as_resolved": "57%"}, "mean bond length": {"bar": "missed, with an error in a change of 2.7% among films, against a bar of 2% and 22% for predicting no change", "least_change_taken_as_resolved": "4%"}, "mean coordination number": {"bar": "missed, with an error in a change of 13% (15% among films), against a bar of 10% and 69% for predicting no change", "least_change_taken_as_resolved": "17%"}}}, "atoms_in_the_cell": {"Ga": 4, "O": 60, "Sn": 16, "Zn": 22}, "density_g_per_cm3": 6.048, "youngs_modulus_gpa": 116.805, "mean_coordination": 4.976, "mean_bond_length_angstrom": 2.013, "formation_energy_ev_per_atom": -1.703, "static_dielectric_constant": 13.862, "refractive_index": 2.095, "bulk_modulus_gpa": 106.462, "shear_modulus_gpa": 44.34, "electronic_dielectric_constant": 4.167, "hse06_gap_between_levels_at_gamma_ev": 2.379, "failures": [], "structure_from_the_learned_potential": {"cubic_cell_side_angstrom": 10.829, "positions_angstrom": {"Ga": [[9.42, 1.91, 2.883], [4.032, 1.347, 6.749], [2.627, 9.962, 2.875], [2.494, 0.237, 10.683]], "O": [[4.349, 9.275, 2.952], [9.622, 1.083, 9.444], [1.725, 8.642, 6.851], [3.925, 3.529, 1.032], [4.613, 0.277, 8.168], [3.054, 1.026, 2.544], [4.799, 8.04, 5.373], [4.325, 0.435, 0.148], [9.705, 4.058, 5.078], [7.736, 10.295, 1.502], [1.117, 7.505, 9.396], [7.956, 3.014, 2.987], [1.88, 8.42, 3.734], [5.805, 8.118, 0.357], [9.972, 9.064, 2.257], [6.254, 5.115, 10.554], [7.073, 3.572, 5.444], [10.619, 3.133, 8.37], [6.374, 2.07, 0.535], [7.151, 7.767, 8.01], [1.885, 10.334, 9.054], [1.801, 9.844, 1.114], [3.364, 10.653, 5.743], [8.549, 6.656, 10.649], [2.21, 4.928, 2.944], [8.595, 0.738, 4.067], [2.337, 2.088, 7.455], [0.657, 4.564, 0.125], [7.026, 5.391, 2.438], [1.452, 1.733, 10.39], [0.852, 5.116, 7.229], [8.228, 4.613, 8.003], [5.695, 5.461, 7.943], [4.29, 8.103, 8.468], [5.905, 0.399, 3.15], [9.784, 5.597, 2.903], [0.215, 2.794, 2.826], [0.089, 10.746, 7.154], [5.168, 2.939, 3.333], [2.94, 4.908, 8.764], [0.609, 6.937, 1.502], [5.72, 0.911, 5.732], [1.777, 3.32, 5.092], [3.211, 5.933, 6.078], [7.198, 2.135, 8.291], [4.883, 2.955, 8.989], [10.054, 9.294, 10.064], [4.489, 6.354, 3.128], [0.663, 6.337, 4.768], [9.532, 8.484, 4.671], [7.17, 9.42, 5.234], [6.982, 10.411, 9.686], [7.044, 8.191, 2.836], [9.892, 1.036, 1.294], [3.487, 6.173, 0.17], [9.886, 7.708, 7.335], [1.1, 0.083, 3.86], [8.998, 3.654, 0.252], [4.464, 3.177, 6.385], [7.493, 6.385, 5.258]], "Sn": [[0.257, 9.014, 8.299], [8.148, 4.86, 4.034], [4.744, 1.752, 1.741], [7.395, 6.055, 9.112], [6.266, 3.628, 7.327], [5.793, 1.217, 9.529], [2.652, 4.078, 6.797], [0.029, 7.566, 3.332], [8.261, 7.992, 6.248], [4.373, 4.465, 10.157], [5.149, 9.971, 4.812], [8.757, 10.678, 10.691], [6.682, 1.935, 4.294], [0.697, 1.343, 8.496], [0.542, 4.488, 3.962], [8.33, 9.637, 3.416]], "Zn": [[2.936, 7.029, 9.303], [9.822, 5.459, 0.781], [4.749, 6.877, 6.96], [6.039, 7.071, 4.072], [0.035, 2.727, 0.539], [0.547, 8.338, 0.284], [8.793, 2.882, 9.27], [1.893, 1.891, 3.817], [5.898, 9.628, 1.643], [0.89, 4.761, 9.129], [5.937, 8.801, 9.309], [3.305, 9.632, 7.743], [1.931, 5.521, 1.177], [1.292, 10.127, 5.606], [4.104, 4.466, 2.922], [7.334, 7.007, 1.288], [4.567, 7.161, 1.425], [3.107, 7.023, 4.375], [1.261, 6.837, 6.526], [0.254, 10.637, 2.113], [7.239, 3.832, 1.088], [9.897, 4.266, 6.949]]}}, "structure_relaxed_by_dft": {"cubic_cell_side_angstrom": 10.791, "positions_angstrom": {"Ga": [[9.392, 1.902, 2.863], [4.015, 1.341, 6.719], [2.614, 9.919, 2.863], [2.495, 0.212, 10.636]], "O": [[4.334, 9.211, 2.897], [9.575, 1.064, 9.376], [1.71, 8.614, 6.813], [3.92, 3.524, 1.04], [4.592, 0.268, 8.144], [3.049, 1.015, 2.54], [4.783, 8.02, 5.353], [4.332, 0.408, 0.159], [9.667, 4.009, 5.052], [7.703, 10.297, 1.504], [1.091, 7.443, 9.342], [7.924, 3.002, 2.973], [1.861, 8.399, 3.747], [5.793, 8.087, 0.339], [9.922, 9.017, 2.232], [6.25, 5.108, 10.519], [7.048, 3.565, 5.428], [10.586, 3.126, 8.355], [6.359, 2.067, 0.537], [7.129, 7.759, 7.98], [1.872, 10.284, 9.01], [1.802, 9.779, 1.099], [3.343, 10.622, 5.687], [8.544, 6.641, 10.612], [2.215, 4.906, 2.962], [8.567, 0.741, 4.066], [2.327, 2.074, 7.434], [0.676, 4.556, 0.135], [6.972, 5.373, 2.452], [1.463, 1.72, 10.354], [0.842, 5.092, 7.199], [8.209, 4.604, 7.98], [5.677, 5.455, 7.927], [4.264, 8.075, 8.431], [5.874, 0.392, 3.14], [9.732, 5.584, 2.897], [0.227, 2.794, 2.791], [0.069, 10.71, 7.112], [5.149, 2.913, 3.348], [2.932, 4.897, 8.739], [0.629, 6.901, 1.518], [5.713, 0.9, 5.726], [1.753, 3.292, 5.091], [3.203, 5.902, 6.052], [7.175, 2.127, 8.258], [4.86, 2.948, 8.969], [10.017, 9.253, 10.026], [4.461, 6.335, 3.125], [0.643, 6.311, 4.764], [9.509, 8.471, 4.665], [7.144, 9.4, 5.212], [6.957, 10.377, 9.652], [7.028, 8.157, 2.822], [9.859, 1.038, 1.268], [3.488, 6.179, 0.176], [9.842, 7.663, 7.315], [1.064, 0.091, 3.825], [8.974, 3.642, 0.267], [4.453, 3.175, 6.361], [7.477, 6.36, 5.255]], "Sn": [[0.249, 8.98, 8.263], [8.114, 4.84, 4.027], [4.732, 1.747, 1.741], [7.384, 6.054, 9.08], [6.25, 3.628, 7.305], [5.774, 1.216, 9.497], [2.641, 4.06, 6.783], [0.023, 7.541, 3.328], [8.228, 7.979, 6.223], [4.37, 4.471, 10.13], [5.128, 9.934, 4.779], [8.726, 10.64, 10.649], [6.677, 1.917, 4.29], [0.687, 1.332, 8.465], [0.54, 4.471, 3.955], [8.298, 9.61, 3.396]], "Zn": [[2.918, 6.992, 9.259], [9.804, 5.444, 0.791], [4.732, 6.852, 6.928], [6.018, 7.028, 4.049], [0.076, 2.729, 0.565], [0.531, 8.274, 0.274], [8.763, 2.882, 9.253], [1.883, 1.883, 3.804], [5.876, 9.615, 1.592], [0.878, 4.771, 9.101], [5.897, 8.784, 9.262], [3.287, 9.591, 7.682], [1.961, 5.496, 1.188], [1.246, 10.085, 5.561], [4.114, 4.453, 2.929], [7.303, 6.974, 1.277], [4.517, 7.209, 1.449], [3.088, 6.996, 4.369], [1.245, 6.812, 6.515], [0.25, 10.585, 2.07], [7.215, 3.826, 1.091], [9.862, 4.222, 6.916]]}}, "run_times": ["melt and quench on the learned potential PET-MAD-S 1.6, 6 runs (97 to 102 atoms): 5,207 to 7,100 s each on 4 vCPUs (Intel Xeon).", "r²SCAN response to a field in our DFT code, 4 runs (100 to 102 atoms): 28 to 34 s each on one H100."]}